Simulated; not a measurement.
{"formula": "Sc3PuS6", "space_group": "P2_1/m", "property": "relaxed structure and formation energy", "method": {"name": "r²SCAN", "program": "dft", "known_error": "On compounds of Pa to Cm in our tests, with or without rVV10, it missed over 50 measured formation enthalpies by 0.07 to 0.08 eV per atom and 147 volumes by 2.2% on average."}, "notes": ["A learned potential took the relaxation's first steps, and DFT finished it. No distortion of lower symmetry was looked for, except any that an order of spins or orbitals brings, so the crystal may be unstable against one.", "The values with spin–orbit coupling rest on a further run, with no atom moved and the spins started along c. All the others leave it out. With Pa to Cm we haven't tested the coupling's effect on the formation energy against measurement, and it can differ much between functionals and between programs.", "The hull is built from a list of measured and predicted phases of these elements, in the same method. Most of those were relaxed by a learned potential and then loosely by DFT, which in a few left the potential's cell as it was.", "In our tests the cohesive energies of 22 transition metals missed by 0.4 eV per atom on average, and a compound carries its elements' errors in proportion.", "In our tests the cohesive energies of Th to Cm missed by up to 1 eV per atom.", "The density takes Pu's mass number as 244.", "A label such as Sc1 counts that element's sites, in the structure's order.", "Our list of phases has no other structure of this formula, so none was compared.", "A partly filled 5f shell has several states in r²SCAN, and a calculation can end in one that is up to 0.1 eV per atom above the lowest, with another gap and another ranking of the magnetic orders.", "The moments on plutonium are the spins alone, without the orbital moment, which opposes the spin and is usually as large or larger. The real moments on plutonium, and their order, may be quite different, or they may vanish. With five 5f electrons plutonium's real moment is about 1 μB at most, and with six it is zero, so a larger spin here doesn't mean a larger real moment.", "Plutonium has no stable isotope, so this crystal is radioactive.", "Its band edges weren't searched for again with spin–orbit coupling, so its gap with that may be too wide. Its two gaps alone don't show whether spin–orbit coupling has inverted the bands.", "With spin–orbit coupling a gap in r²SCAN is usually too narrow, unless the bands are inverted, so it needn't be nearer the real one than the gap without.", "r²SCAN can choose the wrong magnetic order, or give one to a crystal that really has none."], "caution": "Some of these results are doubtful; see the notes after them.", "structure": {"cell": {"a": 10.652, "b": 3.788, "c": 10.824, "beta": 109.18}, "sites": [["Sc", "2e", 0.055, 0.25, 0.1633], ["Sc", "2e", 0.3411, 0.25, 0.9128], ["Sc", "2e", 0.8219, 0.25, 0.4992], ["Pu", "2e", 0.447, 0.25, 0.3041], ["S", "2e", 0.0237, 0.25, 0.387], ["S", "2e", 0.108, 0.25, 0.9421], ["S", "2e", 0.3753, 0.25, 0.5368], ["S", "2e", 0.581, 0.25, 0.9104], ["S", "2e", 0.7013, 0.25, 0.2482], ["S", "2e", 0.7715, 0.25, 0.7322]], "relaxed_in": "r²SCAN", "before_relaxation": {"source": "a calculated one from the Alexandria database", "space_group": "P2_1/m", "cell": {"a": 10.657, "b": 3.78, "c": 10.764, "beta": 109.22}, "sites": [["Sc", "2e", 0.0588, 0.25, 0.1633], ["Sc", "2e", 0.342, 0.25, 0.9141], ["Sc", "2e", 0.8227, 0.25, 0.5003], ["Pu", "2e", 0.4502, 0.25, 0.3068], ["S", "2e", 0.0226, 0.25, 0.3862], ["S", "2e", 0.1072, 0.25, 0.9399], ["S", "2e", 0.3772, 0.25, 0.5373], ["S", "2e", 0.5812, 0.25, 0.9071], ["S", "2e", 0.701, 0.25, 0.2493], ["S", "2e", 0.7677, 0.25, 0.7299]]}}, "values": {"formation_energy_eV_per_atom": -2.174, "energy_above_hull_meV_per_atom": 16, "cohesive_energy_eV_per_atom": 5.48, "band_gap_eV": 0.6, "gap_is_direct": false, "least_direct_gap_eV": 0.62, "density_g_per_cm3": 4.6, "volume_Å3_per_atom": 20.63, "magnetic_order": "antiferromagnetic", "kind_of_order_is_decided_in_this_method": false, "net_moment_μB_per_formula_unit": 0.0, "formation_energy_with_spin_orbit_eV_per_atom": -2.165, "band_gap_with_spin_orbit_eV": 0.35, "dimensions_of_bonding": 3, "is_polar": false, "nearest_neighbours_Å": {"Sc–S": 2.51, "Pu–S": 2.83}, "neighbours": {"Sc1 and Sc2": "6 S at 2.51 to 2.63 Å [ScS₆ octahedron, angles 83 to 98°]", "Sc3": "7 S at 2.55 to 2.79 Å", "Pu": "8 S at 2.83 to 2.96 Å", "S1 and S2": "4 Sc at 2.55 to 2.79 Å", "S3": "2 Sc at 2.76 Å and 3 Pu (2 at 2.83 and 1 at 2.86 Å)", "S4": "3 Sc (1 at 2.56 and 2 at 2.63 Å) and 2 Pu at 2.93 Å", "S5": "3 Sc (2 at 2.51 and 1 at 2.60 Å) and 1 Pu at 2.96 Å", "S6": "3 Sc (2 at 2.63 and 1 at 2.75 Å) and 2 Pu at 2.93 Å"}, "shortest_distances_of_other_pairs_Å": {"Sc–Sc": 3.79, "Pu–Pu": 3.79, "Sc–Pu": 3.86}, "lowest_mixture_of_other_formulas": [{"formula": "Sc2S3", "space_group": "Fddd", "share_of_atoms": 0.75, "formation_energy_eV_per_atom": -2.197, "structure_is_from": "the Materials Project"}, {"formula": "Pu2S3", "space_group": "Pnma", "share_of_atoms": 0.25, "formation_energy_eV_per_atom": -2.167, "structure_is_by_analogy": true}], "energy_above_that_mixture_meV_per_atom": 16}, "notes_on_the_results": {"notes": ["Through its 6 S, Sc1 shares edges with 6 Sc and 1 Pu, and corners with 4 Sc (Sc–S–Sc 119 to 141°) and 2 Pu. Through its 6 S, Sc2 shares edges with 4 Sc and 3 Pu, and corners with 5 Sc (Sc–S–Sc 119 to 130°) and 2 Pu. Through its 7 S, Sc3 shares a face with 1 Pu, edges with 6 Sc and 2 Pu, and corners with 3 Sc and 2 Pu. Through its 8 S, Pu shares faces with 1 Sc and 2 Pu, edges with 6 Sc and 2 Pu, and corners with 6 Sc.", "The formation energy is relative to hcp Sc (ferromagnetic in r²SCAN, unlike the real metal; the moments lower that metal by about 40 meV per Sc atom), distorted δ-Pu (not its usual form, antiferromagnetic in r²SCAN, unlike the real metal) and orthorhombic S₈.", "The magnetic order is undecided, since the lowest states are too close to rank with confidence.", "The gap depends on the order: in r²SCAN and on the same k-points, another state, with a net moment of 5.0 μB per formula unit, has a gap that is 0.12 eV narrower.", "Its gap is called direct or indirect in the zone of the magnetic cell, which is twice as large as the crystal's primitive cell and folds its bands. r²SCAN puts the filled 5f levels of plutonium too high and the empty ones too low, so the real gap may be much wider than r²SCAN's."]}, "run_times": {"relaxation_and_ground_state": ["The learned potential PET-OMat, first guess at the structure, which DFT may not use (20 atoms): 7 s on 4 vCPUs (AMD EPYC).", "r²SCAN single point (20 atoms, 24 k-points, spin-polarised): 13 min on 4 vCPUs (Intel Xeon).", "r²SCAN single point, 18 runs (spin-polarised): from 33 s (20 atoms, 36 k-points, light settings) to 13 min (40 atoms, 50 k-points) on 16 vCPUs, summing to 68 min.", "r²SCAN relaxation, with its SCF unconverged (20 atoms, 48 k-points, spin-polarised): 2.6 min on 16 vCPUs (Intel Xeon).", "r²SCAN relaxation (20 atoms, 48 k-points, spin-polarised, 8 steps): 15 min on 16 vCPUs (Intel Xeon).", "r²SCAN single point with band energies, 3 runs (40 atoms, spin-polarised): from 5.1 min (21 k-points, bands at 14 k-points) to 15 min (50 k-points, bands at 38 k-points) on 16 vCPUs (Intel Xeon), summing to 34 min.", "r²SCAN+SOC single point with band energies (40 atoms, 21 k-points, bands at 14 k-points): 45 min on 16 vCPUs (Intel Xeon).", "Together these used 44 vCPU-hours."]}}